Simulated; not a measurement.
{"formula": "Sr5Ge2N6", "space_group": "C2/c", "property": "Seebeck coefficient against doping and temperature", "of": {"carriers": "electrons"}, "method": {"name": "Boltzmann equation at a constant relaxation time, on r²SCAN's bands with spin–orbit coupling", "program": "The DFT code and BoltzTraP2 26.3.1", "known_error": "In our only tests with gaps over 1 eV in r²SCAN, on three oxides and TiCoSb, whose gaps reach 2.2 eV, it fell short of all 14 measured coefficients, typically by a third. Our checks add no k-points between the lines that a note describes, so a value can occasionally be off by several times what they show, above all where many bands cross near an edge, as in a supercell."}, "notes": ["Each mass is that of one parabolic band with as many electrons and the same conductivity or Seebeck coefficient.", "The values without an axis are for grains of all orientations side by side. In so low a symmetry the axes are the conductivity's principal ones, which are found anew at each doping and temperature.", "While one sign of carrier conducts, the coefficient depends on how the relaxation time changes with energy, and not on its length. The second set of values has scattering in proportion to the density of states, which in doped crystals missed measurements by more, nearly always falling short, and sometimes had the wrong sign.", "The highest power factor is sought among the dopings of 10¹⁷ to 10²¹ per cm³ that give the coefficient the carriers' own sign, and leave the Fermi level within 0.5 eV of the gap.", "Doping only moves the Fermi level in the static crystal's bands, which is crude at 10²¹ per cm³. Phonon drag and polarons are left out, and whether the crystal can be so doped or so heated isn't calculated.", "The remaining notes are on the crystal's structure and ground state.", "The gap in r²SCAN is typically 20 to 30% too narrow, by our tests."], "caution": "Some of these results are doubtful; see the notes after them.", "structure": {"cell": {"a": 10.381, "b": 6.556, "c": 13.561, "beta": 100.17}, "sites": [["Sr", "4e", 0, 0.1215, 0.25], ["Sr", "8f", 0.0581, 0.2344, 0.9968], ["Sr", "8f", 0.1553, 0.4122, 0.7155], ["Ge", "8f", 0.223, 0.3746, 0.4239], ["N", "8f", 0.0564, 0.4613, 0.373], ["N", "8f", 0.1484, 0.0435, 0.6483], ["N", "8f", 0.2169, 0.0744, 0.4364]], "relaxed_in": "r²SCAN", "starting_structure": "a calculated one from the Materials Project"}, "values": {"net_doping_per_cm3": [1e+18, 1e+19, 1e+20, 1e+21], "seebeck_coefficient_microvolt_per_K": {"300 K": [-340, -158, -44, null], "600 K": [-432, -239, -86, null], "900 K": [-487, -292, -122, null]}, "seebeck_coefficient_with_scattering_by_density_of_states_microvolt_per_K": {"300 K": [-294, -117, -22, null], "600 K": [-380, -190, -47, null], "900 K": [-431, -237, -73, null]}, "seebeck_coefficient_by_axis_microvolt_per_K": {"best conducting": {"300 K": [-341, -158, -45, null], "600 K": [-432, -240, -87, null], "900 K": [-488, -293, -124, null]}, "second": {"300 K": [-340, -157, -44, null], "600 K": [-430, -238, -84, null], "900 K": [-485, -290, -119, null]}, "third": {"300 K": [-340, -158, -45, null], "600 K": [-432, -239, -86, null], "900 K": [-487, -292, -122, null]}}, "conductivity_over_relaxation_time_1e18_per_ohm_m_s": {"300 K": [0.09, 0.88, 7.7, null], "600 K": [0.085, 0.84, 7.5, null], "900 K": [0.08, 0.79, 7.2, null]}, "conductivity_over_relaxation_time_by_axis_1e18_per_ohm_m_s": {"best conducting": {"300 K": [0.1, 1.0, 9.0, null], "600 K": [0.099, 0.98, 8.8, null], "900 K": [0.094, 0.93, 8.5, null]}, "second": {"300 K": [0.087, 0.86, 7.3, null], "600 K": [0.082, 0.81, 7.1, null], "900 K": [0.077, 0.76, 6.7, null]}, "third": {"300 K": [0.079, 0.77, 6.7, null], "600 K": [0.074, 0.73, 6.5, null], "900 K": [0.07, 0.69, 6.3, null]}}, "undoped_seebeck_coefficient_microvolt_per_K": {"900 K": -894}, "undoped_seebeck_coefficient_with_scattering_by_density_of_states_microvolt_per_K": {"900 K": -1027}, "undoped_seebeck_coefficient_by_axis_microvolt_per_K": {"best conducting": {"900 K": -1026}, "second": {"900 K": -805}, "third": {"900 K": -829}}, "undoped_conductivity_over_relaxation_time_1e18_per_ohm_m_s": {"900 K": 7.9e-05}, "undoped_conductivity_over_relaxation_time_by_axis_1e18_per_ohm_m_s": {"best conducting": {"900 K": 8.7e-05}, "second": {"900 K": 7.6e-05}, "third": {"900 K": 7.3e-05}}, "undoped_carriers_of_each_sign_per_cm3": {"900 K": 900000000000000.0}, "fermi_level_above_the_conduction_band_bottom_eV": {"300 K": [-0.04, 0.04, 0.23, null], "600 K": [-0.13, 0.0, 0.22, null], "900 K": [-0.25, -0.06, 0.2, null]}, "conductivity_mass_in_electron_masses": {"300 K": [0.31, 0.32, 0.37, null], "600 K": [0.33, 0.34, 0.38, null], "900 K": [0.35, 0.36, 0.39, null]}, "seebeck_mass_in_electron_masses": {"300 K": [0.3, 0.3, 0.32, null], "600 K": [0.31, 0.31, 0.33, null], "900 K": [0.32, 0.32, 0.33, null]}, "highest_power_factor_over_relaxation_time_1e10_W_per_m_K2_s": {"300 K": 2.2, "600 K": 6.1, "900 K": 11}, "doping_at_that_power_factor_per_cm3": {"300 K": 1e+19, "600 K": 4e+19, "900 K": 7e+19}, "seebeck_coefficient_at_that_power_factor_microvolt_per_K": {"300 K": -137, "600 K": -136, "900 K": -141}, "gap_of_these_bands_eV": 1.86}, "ground_state": {"method": "r²SCAN", "program": "dft", "energy_above_hull_meV_per_atom": 0, "magnetic_order": "none"}, "notes_on_the_results": {"notes": ["The bands have a gap of 1.86 eV, against a gap of 1.86 eV without spin–orbit coupling.", "The sums count the calculated bands' states within 1.2 eV of the band edges, with BoltzTraP2's limit on the Fermi function's argument (fd._FD_XMAX) set to 60. For the second set, our script finds the mean squared velocity at each energy in bins of 0.005 meV, on up to eight randomly shifted k-meshes.", "BoltzTraP2 interpolated the bands from 1,317 k-points that symmetry leaves distinct, and misses further points near the edges by about 1 meV. The crystal's lattice planes lie up to 13.3 Å apart, so each k-point near a band edge was put on a line of 16 across the zone, at right angles to those planes. As a check, the sums were repeated with lines of half as many, and with a Fourier series that is smoother from one line to the next, each time with other random shifts. That changes the given tables of Seebeck coefficients and conductivities by 5% or less, with a coefficient's size taken as at least 86 μV/K and at most 500.", "The undoped values hang on the gap, and the coefficient above all on the assumption that electrons and holes have the same relaxation time. At 900 K they hold only for a perfect crystal, since a real one's defects can outnumber so few carriers. At 300 and 600 K so few carriers cross the gap that they aren't given.", "A null Seebeck coefficient at one doping is where the Fermi level would lie over 0.5 eV beyond the gap, which wasn't calculated."]}, "run_times": {"this_property": ["r²SCAN+SOC single point with band energies, 3 runs (26 atoms, 24 k-points): from 35 s (bands at 31 k-points) to 2.0 min (bands at 106 k-points) on 16 vCPUs (AMD EPYC), summing to 3.4 min.", "r²SCAN+SOC single point with band energies, 7 runs (26 atoms, 24 k-points): from 2.4 min to 5.2 min (both of those: bands at 170 k-points) on 16 vCPUs (Intel Xeon), summing to 23 min.", "BoltzTraP2, band interpolation and Boltzmann transport, 3 runs (26 atoms, 18 bands): from 21 s (665 irreducible k-points) to 28 s (1,317 irreducible k-points) on 4 vCPUs (AMD EPYC), summing to 72 s.", "Together these used 7.1 vCPU-hours."]}}